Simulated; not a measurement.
{"formula": "Fr2KAmF6", "space_group": "Fm-3m", "property": "relaxed structure and formation energy", "method": {"name": "r²SCAN", "program": "dft", "known_error": "On compounds of Pa to Cm in our tests, with or without rVV10, it missed over 50 measured formation enthalpies by 0.07 to 0.08 eV per atom and 147 volumes by 2.2% on average."}, "notes": ["DFT took every step of the relaxation. No distortion of lower symmetry was looked for, except any that an order of spins or orbitals brings, so the crystal may be unstable against one.", "The values with spin–orbit coupling rest on a further run, with no atom moved and the spins started along c. All the others leave it out. With Pa to Cm we haven't tested the coupling's effect on the formation energy against measurement, and it can differ much between functionals and between programs.", "The hull is built from a list of measured and predicted phases of these elements, in the same method. Most of those were relaxed by a learned potential and then loosely by DFT, which in a few left the potential's cell as it was.", "The density takes Am's mass number as 243.", "Our list of phases has no other structure of this formula, so none was compared.", "Nearly all the compounds of Am and Fr from which the hull is built are copies of like elements' compounds, so a missing competing phase is likelier than usual.", "A partly filled 5f shell has several states in r²SCAN, and a calculation can end in one that is up to 0.1 eV per atom above the lowest, with another gap and another ranking of the magnetic orders. In our tests against measurement, r²SCAN bound trivalent americium too weakly, by about 0.8 eV for each Am atom, and tetravalent by 0.4. So it can make americium divalent where it really isn't.", "The moments on americium are the spins alone, without the orbital moment. In trivalent americium, the usual kind, the orbital moment cancels the spin, so americium may really have no moment.", "Francium and americium have no stable isotopes, so this crystal is radioactive.", "With spin–orbit coupling a gap in r²SCAN is usually too narrow, so it needn't be nearer the real one than the gap without.", "r²SCAN can choose the wrong magnetic order, or give one to a crystal that really has none."], "caution": "Some of these results are doubtful; see the notes after them.", "values": {"formation_energy_eV_per_atom": -3.34, "energy_above_hull_meV_per_atom": 0, "band_gap_eV": 0.88, "gap_is_direct": false, "least_direct_gap_eV": 0.91, "density_g_per_cm3": 6.17, "volume_Å3_per_atom": 22.66, "magnetic_order": "ferromagnetic", "kind_of_order_is_decided_in_this_method": false, "net_moment_μB_per_formula_unit": 6.0, "formation_energy_with_spin_orbit_eV_per_atom": -3.353, "band_gap_with_spin_orbit_eV": 0.67, "dimensions_of_bonding": 3, "is_polar": false, "nearest_neighbours_Å": {"Am–F": 2.27, "K–F": 2.57, "Fr–F": 3.42}, "neighbours": {"Fr": "12 F at 3.42 Å [FrF₁₂ cuboctahedron]", "K": "6 F at 2.57 Å [KF₆ octahedron]", "Am": "6 F at 2.27 Å [AmF₆ octahedron]", "F": "1 Am at 2.27 Å, 1 K at 2.57 Å and 4 Fr at 3.42 Å"}, "lowest_mixture_of_other_formulas": [{"formula": "Fr2AmF5", "space_group": "Pnma", "share_of_atoms": 0.8, "formation_energy_eV_per_atom": -3.441, "structure_is_by_analogy": true}, {"formula": "KF", "space_group": "Fm-3m", "share_of_atoms": 0.2, "formation_energy_eV_per_atom": -2.929, "structure_is_from": "the Materials Project"}], "energy_above_that_mixture_meV_per_atom": -2}, "structure": {"cell": {"a": 9.677}, "sites": [["Fr", "8c", 0.25, 0.25, 0.25], ["K", "4a", 0, 0, 0], ["Am", "4b", 0.5, 0.5, 0.5], ["F", "24e", 0.2652, 0, 0]], "relaxed_in": "r²SCAN", "before_relaxation": {"source": "a guess, made by putting other elements into another crystal's structure, with its cell estimated from like compounds, by learned potentials and a fit to DFT's volumes", "space_group": "Fm-3m", "cell": {"a": 9.751}, "sites": [["Fr", "8c", 0.25, 0.25, 0.25], ["K", "4a", 0, 0, 0], ["Am", "4b", 0.5, 0.5, 0.5], ["F", "24e", 0.2689, 0, 0]]}}, "notes_on_the_results": {"notes": ["The lowest orders that were compared lie within 1 meV per magnetic atom of each other, so in this method the crystal would order only below about 10 K, if at all, unless other pairs of spins couple more strongly.", "The formation energy is relative to bcc Fr (a calculated form, as the solid has never been made), bcc K, distorted double hcp Am (antiferromagnetic in r²SCAN, unlike the real metal) and F₂ molecules.", "The relaxed crystal is itself among the listed phases, one built by analogy with a form of Cs₂KPrF₆.", "The magnetic order is undecided, since the lowest states are too close to rank with confidence.", "A distortion to a lower symmetry strains the crystal by up to 0.6% and shifts atoms by up to 0.07 Å, which is averaged out in the structure that is given.", "The band gap is indirect, from Γ to L. Both edges of the gap belong to the majority spin. The least direct gap within one spin lies at L. r²SCAN puts the filled 5f levels of americium too high and the empty ones too low, so the real gap may be much wider than r²SCAN's, as it was by 1.5 to 2 eV in our tests of three dioxides.", "Spin–orbit coupling changes the gap by at most a third, and on average narrows the direct gaps by under a third of the least one, so the bands are taken not to be inverted by it."]}, "run_times": {"relaxation_and_ground_state": ["r²SCAN single point, 15 runs (spin-polarised): from 29 s (10 atoms, 4×4×4 k-mesh, light settings) to 91 s (20 atoms, 54 k-points, light settings) on 4 vCPUs (Intel Xeon), summing to 10 min.", "r²SCAN single point, 7 runs (spin-polarised): from 14 s (20 atoms, 32 k-points, light settings) to 3.0 min (40 atoms, 48 k-points) on 16 vCPUs (Intel Xeon), summing to 8.2 min.", "r²SCAN relaxation, 4 runs (spin-polarised): from 38 s (10 atoms, 6×6×6 k-mesh, 5 steps) to 7.2 min (40 atoms, 24 k-points, 5 steps) on 16 vCPUs (Intel Xeon), summing to 11 min.", "r²SCAN single point with band energies (10 atoms, 6×6×6 k-mesh, bands at 65 k-points, spin-polarised): 40 s on 16 vCPUs (Intel Xeon).", "r²SCAN single point with band energies, 2 runs (10 atoms, spin-polarised): 53 s (4×4×4 k-mesh, bands at 12 k-points) and 87 s (6×6×6 k-mesh, bands at 6 k-points) on 4 vCPUs (Intel Xeon).", "r²SCAN+SOC single point with band energies, 2 runs (10 atoms, 4×4×4 k-mesh): 3.7 min (with a search for the band edges over many further k-points) and 5.3 min (bands at 12 k-points) on 16 vCPUs (Intel Xeon).", "Together these used 8.6 vCPU-hours."]}}